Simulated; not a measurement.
{"material": "amorphous B₅₃Mg₄₇ oxide", "nominal_atomic_percent": {"B": 23.4, "Mg": 20.75, "O": 55.85}, "how_its_cells_were_made": "The learned potential PET-MAD-S 1.6 cooled 6 melts of about 102 atoms (starting temperature 2800 to 3300 K) at 76 to 92 K/ps, with its pressure corrected to DFT's, to 45% of their starting temperature, and then to 300 K in a few ps. VASP, in r²SCAN+rVV10 without spin, then relaxed each glass's atoms and volume at 0 K. Springs kept the hot anions from pairing. So fast a quench leaves more disorder than a real glass has, and the composition may really crystallise or unmix.", "cell": "Number 2 of 6. One cell's values scatter about the glass's.", "atoms_in_the_cell": {"B": 24, "Mg": 21, "O": 57}, "structure": {"method": "A learned potential's quench, last relaxed in r²SCAN+rVV10 by our DFT code.", "cubic_cell_side_angstrom": 10.31, "positions_angstrom": {"B": [[5.83, 5.62, 8.76], [3.76, 3.01, 1.13], [5.69, 9.46, 6.58], [3.46, 3.16, 5.59], [10.01, 0.57, 5.46], [6.97, 3.63, 9.58], [8.23, 7.34, 3.01], [3.74, 0.79, 8.74], [3.09, 6.79, 0.87], [6.48, 1.37, 5.9], [7.22, 0.34, 2.22], [2.65, 9.04, 2.85], [3.29, 6.16, 8.81], [8.62, 2.35, 1.93], [9.64, 4.79, 8.82], [5.8, 4.16, 1.26], [7.93, 9.26, 0.57], [9.96, 0.84, 0.39], [8.34, 5.27, 5.75], [1.52, 6.64, 7.18], [10.14, 3.83, 3.18], [9.31, 6.87, 7.3], [1.45, 9.52, 0.65], [3.77, 6.34, 3.2]], "Mg": [[10.22, 9.38, 3.57], [2.21, 3.73, 3.21], [4.38, 0.0, 1.48], [6.97, 8.35, 8.84], [6.14, 0.95, 8.99], [8.97, 2.0, 8.16], [0.93, 6.62, 2.85], [1.27, 4.74, 0.4], [9.94, 8.83, 8.88], [3.55, 3.71, 8.08], [1.8, 0.96, 6.49], [0.53, 3.82, 6.3], [6.4, 3.77, 6.44], [3.55, 5.94, 5.69], [8.17, 6.17, 0.3], [5.48, 8.8, 4.02], [8.62, 2.43, 4.75], [3.1, 8.79, 8.87], [6.4, 5.81, 3.54], [7.45, 7.57, 5.8], [5.34, 2.29, 3.33]], "O": [[4.67, 3.91, 0.51], [5.62, 8.25, 5.99], [9.54, 7.61, 3.12], [4.57, 5.64, 8.23], [8.61, 8.21, 10.3], [6.48, 6.57, 9.41], [4.71, 6.66, 4.14], [7.08, 1.71, 7.08], [9.72, 4.98, 10.16], [7.45, 2.41, 9.47], [7.29, 7.87, 3.9], [1.81, 6.52, 1.08], [10.02, 1.55, 6.46], [0.43, 4.73, 2.42], [4.38, 4.05, 6.16], [6.89, 9.82, 10.22], [4.3, 1.91, 1.7], [8.23, 9.77, 1.83], [2.45, 5.07, 9.04], [9.13, 6.41, 5.88], [6.97, 4.31, 0.51], [5.78, 4.19, 2.61], [6.46, 4.34, 8.47], [5.75, 0.23, 5.66], [9.05, 0.53, 4.48], [3.56, 2.74, 4.31], [8.85, 3.31, 2.91], [4.02, 6.78, 1.91], [8.91, 5.8, 8.17], [7.71, 6.38, 2.18], [2.46, 3.37, 1.27], [4.13, 0.01, 9.8], [10.11, 3.67, 8.19], [2.4, 2.84, 6.44], [8.46, 8.07, 7.49], [7.42, 1.71, 2.13], [3.79, 9.47, 3.37], [2.88, 0.2, 7.84], [1.64, 8.38, 3.39], [0.78, 10.07, 5.34], [4.36, 2.0, 8.56], [2.7, 5.62, 3.66], [9.57, 2.01, 1.04], [5.83, 9.62, 7.89], [0.39, 7.31, 7.58], [3.6, 7.08, 9.91], [9.67, 0.55, 9.42], [6.99, 5.5, 5.49], [1.59, 5.61, 6.31], [2.58, 9.35, 1.44], [0.48, 0.05, 1.21], [0.47, 3.27, 4.26], [8.77, 4.02, 5.87], [6.04, 10.28, 2.7], [1.36, 8.99, 9.75], [6.56, 2.34, 4.91], [2.77, 7.12, 7.66]]}}, "density": {"method": "The volume that VASP's r²SCAN+rVV10 gave after the learned potential's quench.", "known_error": "It was 4% from the measured density (root mean square) in 45 oxide glasses and dense films.", "g_per_cm3": 2.55}, "thermal_conductivity": {"method": "Calculated by the harmonic theory of Allen and Feldman, in r²SCAN+rVV10 without spin, by our plane-wave PAW DFT code. That relaxed the cell's atoms again at its volume, to 0.003 eV/Å, and found its force constants by perturbation theory, at 500 eV and Γ. They were interpolated to 4×4×4 wavevectors, with the long-ranged forces of the Born charges. A mode's diffusivity sums its couplings to the others by the heat flux, and we gave that sum's delta function a Gaussian's standard deviation of 1.5 meV, which is four spacings of the lower half of the modes. The modes have Bose–Einstein statistics, and the structure is frozen at every temperature. Anharmonicity, the long free paths of sound waves, any electrons' heat and a film's interfaces are left out.", "known_error": "It usually reads low, and it failed its check on films. For about 55 bulk oxide glasses at room temperature, it gave a median 0.8 of the measured value, and 0.65 to 1.1 for eight in ten. About a quarter of those were measured as diffusivities, which we multiplied by our own heat capacities. For 19 oxide and nitride films the median was 0.8 too, but that range was 0.5 to 1.6, and it predicted the changes between one laboratory's films no better than assuming none. In–Zn and In–Ga–Zn oxides read 0.45 to 0.75, and no oxide of Hf or Zr could be checked. Other temperatures are nearly unchecked, and the cold values can be much lower still, as Si₃N₄'s was at 100 K.", "at_300_k_w_per_m_k": 0.914, "along_x_y_and_z_at_300_k_w_per_m_k": [0.936, 0.908, 0.898], "by_temperature_w_per_m_k": {"100 K": 0.473, "150 K": 0.66, "200 K": 0.78, "250 K": 0.859, "300 K": 0.914, "400 K": 0.986, "500 K": 1.03, "600 K": 1.06}}, "dielectric_response": {"method": "Perturbation theory in r²SCAN+rVV10 by our DFT code, on a shifted 2×2×2 mesh, with the ions' part from the harmonic modes at Γ. One soft mode can dominate that part in a cell.", "known_error": "These weren't themselves checked against measurements. In 356 oxide cells both constants were a median 2% above those of a method in VASP, whose static constant erred by about 25% against measured oxides. That one was 1.6 to 1.8 times too high for five of nine films with much La or Zr, and only 0.4 to 0.6 of the four highest measured constants, those of Nb₂O₅, SrTa₂O₆, LaLuO₃ and a bismuth borate.", "electronic_dielectric_constant": 2.51, "static_dielectric_constant": 7.63, "mean_born_charges_e": {"B": 2.04, "Mg": 2.04, "O": -1.61}}, "run_times": ["r²SCAN+rVV10 relaxation, perturbation theory with a field and Allen–Feldman sums in our DFT code (102 atoms): 387 s on 16 vCPUs (AMD EPYC)."]}